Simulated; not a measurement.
{"formula": "La3Zr2TaN6", "space_group": "C2/m", "property": "relaxed structure and formation energy", "method": {"name": "r²SCAN", "program": "dft", "known_error": "On compounds other than oxides and halides in our tests, it missed measured formation enthalpies by 0.06 eV per atom and volumes by 1.6% on average. Its competing phases and elements may have used any of our builds. Put on one zero, their energies agreed within 0.13 meV per atom in nine of ten, but about one magnetic run in fifty ended in another state."}, "notes": ["A learned potential took the relaxation's first steps, and DFT finished it. No distortion of lower symmetry was looked for, except any that an order of spins or orbitals brings, so the crystal may be unstable against one.", "The values with spin–orbit coupling rest on a further run, with no atom moved. All the others leave it out.", "The hull is built from a list of measured and predicted phases of these elements, in the same method. Most of those were relaxed by a learned potential and then loosely by DFT, which in a few left the potential's cell as it was.", "In our tests the cohesive energies of 22 transition metals missed by 0.4 eV per atom on average, and a compound carries its elements' errors in proportion.", "The states at the Fermi level are averaged over about 0.1 eV.", "A label such as La1 counts that element's sites, in the structure's order.", "Our list of phases has no other structure of this formula, so none was compared."], "structure": {"cell": {"a": 5.768, "b": 9.985, "c": 6.209, "beta": 108.06}, "sites": [["La", "2a", 0, 0, 0], ["La", "4g", 0, 0.3325, 0], ["Zr", "4h", 0, 0.1667, 0.5], ["Ta", "2d", 0, 0.5, 0.5], ["N", "4i", 0.2454, 0, 0.6984], ["N", "8j", 0.2258, 0.3396, 0.6964]], "relaxed_in": "r²SCAN", "before_relaxation": {"source": "a calculated one from the Alexandria database", "space_group": "C2/m", "cell": {"a": 5.802, "b": 10.061, "c": 6.195, "beta": 108.14}, "sites": [["La", "2a", 0, 0, 0], ["La", "4g", 0, 0.3326, 0], ["Zr", "4h", 0, 0.1667, 0.5], ["Ta", "2d", 0, 0.5, 0.5], ["N", "4i", 0.2475, 0, 0.7032], ["N", "8j", 0.2272, 0.3397, 0.7008]]}}, "values": {"formation_energy_eV_per_atom": -1.645, "energy_above_hull_meV_per_atom": 33, "cohesive_energy_eV_per_atom": 6.63, "band_gap_eV": 0.0, "states_at_fermi_level_per_eV_per_atom": 0.3, "unenhanced_sommerfeld_coefficient_mJ_per_K2_per_mol_of_atoms": 0.71, "density_g_per_cm3": 8.44, "volume_Å3_per_atom": 14.17, "magnetic_order": "none", "formation_energy_with_spin_orbit_eV_per_atom": -1.643, "band_gap_with_spin_orbit_eV": 0.0, "states_at_fermi_level_with_spin_orbit_per_eV_per_atom": 0.3, "dimensions_of_bonding": 3, "is_polar": false, "nearest_neighbours_Å": {"Ta–N": 2.18, "Zr–N": 2.28, "La–N": 2.6}, "neighbours": {"La1": "6 N (4 at 2.60 and 2 at 2.67 Å), 6 La (2 at 3.32 and 4 at 3.33 Å), 2 Ta at 3.52 Å and 4 Zr at 3.52 Å [LaN₆ octahedron, angles 76 to 104°]", "La2": "6 N (4 at 2.60 and 2 at 2.68 Å), 6 La (3 at 3.32, 2 at 3.33 and 1 at 3.34 Å), 4 Zr at 3.52 Å and 2 Ta at 3.53 Å [LaN₆ octahedron, angles 76 to 102°]", "Zr": "6 N at 2.28 Å, 3 Ta at 3.33 Å, 3 Zr at 3.33 Å and 6 La at 3.52 Å [ZrN₆ octahedron, angles 81 to 96°]", "Ta": "6 N (4 at 2.18 and 2 at 2.19 Å), 6 Zr at 3.33 Å and 6 La (2 at 3.52 and 4 at 3.53 Å) [TaN₆ octahedron, angles 86 to 94°]", "N1": "1 Ta at 2.19 Å, 2 Zr at 2.28 Å and 3 La (2 at 2.60 and 1 at 2.67 Å)", "N2": "1 Ta at 2.18 Å, 2 Zr at 2.28 Å and 3 La (2 at 2.60 and 1 at 2.68 Å)"}, "lowest_mixture_of_other_formulas": [{"formula": "LaZrN2", "space_group": "R-3m", "share_of_atoms": 0.667, "formation_energy_eV_per_atom": -1.759, "structure_is_from": "Alexandria"}, {"formula": "La3Ta2N6", "space_group": "I4/mmm", "share_of_atoms": 0.244, "formation_energy_eV_per_atom": -1.643, "structure_is_from": "the Materials Project"}, {"formula": "Ta2N", "space_group": "P-31m", "share_of_atoms": 0.058, "formation_energy_eV_per_atom": -1.035, "structure_is_from": "the Materials Project"}, {"formula": "La6N5", "space_group": "C2/m", "share_of_atoms": 0.031, "formation_energy_eV_per_atom": -1.408, "structure_is_from": "Alexandria"}], "energy_above_that_mixture_meV_per_atom": 33}, "notes_on_the_results": {"notes": ["Through its 6 N, each La shares edges with 6 La, 4 Zr and 2 Ta, and corners with 4 Zr and 2 Ta. Through its 6 N, Zr shares edges with 6 La, 3 Zr and 3 Ta, and corners with 6 La. Through its 6 N, Ta shares edges with 6 La and 6 Zr, and corners with 6 La.", "The formation energy is relative to double hcp La, ω-Zr (lower in r²SCAN than its usual form), bcc Ta and N₂ molecules.", "No lower state came from starting with parallel or opposed spins."]}, "run_times": {"relaxation_and_ground_state": ["The learned potential PET-MAD, first guess at the structure, which DFT may not use (12 atoms): 10 s on 4 vCPUs (AMD EPYC).", "r²SCAN single point, 2 runs (12 atoms): 15 s (192 k-points, light settings) and 20 s (4×4×4 k-mesh, spin-polarised) on 4 vCPUs (AMD EPYC).", "r²SCAN single point, 9 runs: from 9 s (12 atoms, 192 k-points, spin-polarised, light settings) to 23 s (24 atoms, 96 k-points, spin-polarised, light settings) on 16 vCPUs, summing to 2.1 min.", "r²SCAN relaxation, 2 runs (12 atoms, 5 steps): 16 s (240 k-points) and 23 s (567 k-points) on 16 vCPUs (AMD EPYC).", "r²SCAN single point with band energies (12 atoms, 256 k-points, bands at 398 k-points): 27 s on 16 vCPUs (AMD EPYC).", "r²SCAN single point with density of states (12 atoms, 5×5×5 k-mesh, 10×10×10 k-mesh for the density of states): 11 s on 16 vCPUs (AMD EPYC).", "r²SCAN+SOC single point with density of states (12 atoms, 5×5×5 k-mesh, 10×10×10 k-mesh for the density of states): 47 s on 16 vCPUs (AMD EPYC).", "Together these used 69 vCPU-minutes."]}}